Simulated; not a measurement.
{"property": "adsorption energy", "adsorbate": "GeH4", "adsorbate_name": "germane", "adsorbate_formula": "H4Ge", "surface": "bare anatase TiO₂(101)", "series": ["Adsorption of the hydrides of Ge, As, Se and Br on bare anatase TiO₂(101), changing the element", "Adsorption of the compounds MH4 on bare anatase TiO₂(101), changing the central atom M", "Adsorption of GeH4 on bare oxides, changing the oxide"], "definition": "The energy of the slab with one adsorbate, less those of the relaxed clean slab and the free adsorbate, so that a negative one means binding. It has no zero-point, thermal or spin–orbit term.", "method": "Plane-wave PAW DFT, with a dipole correction and Gaussian smearing of 0.01 eV, extrapolated to none. r²SCAN+rVV10 relaxed the slabs at a cutoff of 570 eV with the Γ point. rev-vdW-DF2, RPBE-D3, HSE06-D3 and ωB97M-V are self-consistent single points on those structures, at 510 eV (570 for ωB97M-V). D3 is the dftd3 library's, with zero damping for RPBE and Becke–Johnson damping for HSE06. The free adsorbate is in a box, at Γ. The DFT code's cutoffs are the middle of a smooth edge, and its single points have its search for lower electronic states. The slab's runs have no spin, and that with the adsorbate was tested for a magnetic state.", "slab": "The slab was cut from the bulk crystal, with 4 corrugated layers, of which the lowest is held. Its back is bare and relaxed. Its cell has 96 O and 48 Ti, and one adsorbate on one side, which is 0.86 per nm².", "search": "The learned potential PET-MAD with D3 proposed poses from 80 starts and 48 further moves. DFT took a few steps in 10 trials, and went on to relax 4. The search was for the whole molecule, and didn't look for its reactions, whose products may lie much lower. Starts were put in contact, so a barrier may lie between the gas and a structure here.", "known_errors": "Against 25 measured energies of small molecules on bare MgO, TiO₂ and ZnO, r²SCAN+rVV10 passed our check. It missed them by 0.12 eV on average (20% of their mean), always binding too strongly, and changes between like cases by 0.08 eV (23%). The other methods' errors in the energies were 9% in rev-vdW-DF2, 17% in RPBE-D3, 24% in HSE06-D3 and 19% in ωB97M-V. None of those adsorbates had Ge, so this case counts as unchecked. In 76 adsorptions of molecules on silicon and, less often, its oxide and nitride, mostly weak ones, the mean differences from our values corrected to CCSD(T) were 8% (0.05 eV) for r²SCAN+rVV10, 10% for rev-vdW-DF2, 12% for ωB97M-V, 15% for RPBE-D3 and 17% for HSE06-D3. In 70 random cases, two searches that were at least as thorough as this one differed by over 0.05 eV in five (by up to 1.2 eV, or about 50%), and in a sixth only one of them found a minimum with the molecule whole. So a lower structure is missed in a few per cent or more. In 25 cases, 1.3 to 2 times the area moved the energy by 0.02 eV on average (1%), and 0.19 at most. In 27 cases on nine crystalline faces, a slab half as thick again moved it by 0.01 eV on average (1%) and 0.08 at most, but on rutile TiO₂(110) the thickness moved it by up to 0.3 eV (12%).", "adsorption_energy_eV": {"r²SCAN+rVV10": -0.34, "rev-vdW-DF2": -0.29, "RPBE-D3": -0.36, "HSE06-D3": -0.44, "ωB97M-V": -0.36}, "agreement": "The 5 functionals agree on the sign. They span 0.15 eV, or 44% of r²SCAN+rVV10's value.", "in_r²SCAN+rVV10": {"geometry": {"about": "A bond here is a distance within 0.4 Å of the sum of two covalent radii, or 0.3 Å with H, and a partial one within about 0.7 Å.", "binding": "Its H is near enough to the surface's Ti for a long or partial bond.", "bonds_to_the_surface": {"adsorbate H (which had bonds to 1 Ge) to surface Ti (which had bonds to 5 O)": {"ang": [2.3], "bond_index_ICOBI": [0.06]}}, "height_of_its_lowest_Ge_over_the_outermost_O_ang": 2.45, "its_most_changed_bonds_free_and_adsorbed_ang": {"Ge–H": [[1.519, 1.536], [1.519, 1.514], [1.52, 1.516], [1.519, 1.52]]}, "largest_move_in_the_slab_but_for_H_ang": {"Ti": 0.04}, "shortest_distance_to_its_periodic_images_ang": 8.06}, "parts_of_the_energy_eV": {"straining_the_slab": 0.02, "straining_the_adsorbate": 0.01, "joining_the_two_in_those_shapes": -0.37}, "rVV10's_term_within_the_whole_eV": -0.16, "bader_charges_e": {"net_on_the_adsorbate's_atoms": 0.04, "at_its_closest_bonds_before_and_after": {"adsorbate H (which had bonds to 1 Ge)": [-0.33, -0.39], "surface Ti (which had bonds to 5 O)": [2.29, 2.29]}}, "dipole_of_the_free_adsorbate_debye": 0.0, "shift_of_the_vacuum_level_on_adsorption_eV": -0.27, "vibrations": {"about": "Harmonic and unscaled. The slab is fixed. Modes against the surface are rough, and those under 100 cm⁻¹ aren't listed.", "free_per_cm": [2177, 2176, 2176, 2163, 942, 941, 822, 820, 820], "adsorbed_per_cm": [2204, 2189, 2170, 2117, 927, 911, 837, 801, 793, 258, 152, 121], "change_of_zero_point_energy_on_adsorption_eV": 0.03}, "structure": {"about": "In Å, from the slab's nearest atom, with z along the outward normal.", "cell_ang": [[11.325, 0.0, 0.0], [0.0, 10.247, 0.0], [0.0, 0.0, 30.0]], "adsorbate": ["Ge -0.60 -1.55 3.29", "H -0.25 -3.01 3.42", "H 0.16 -1.00 2.07", "H -0.10 -0.75 4.48", "H -2.08 -1.33 3.08"], "nearest_atoms_of_the_slab": ["Ti 0.00 0.00 0.00", "O 1.90 -0.49 0.16", "O 0.00 -1.94 -0.60", "O -1.90 -0.50 0.16", "O 0.00 1.62 0.85", "O -1.88 -3.50 0.82", "O 1.88 -3.51 0.83", "Ti 1.89 -2.34 -0.59", "Ti -1.89 -2.33 -0.60", "Ti -3.78 0.00 -0.05"]}}, "orbital_levels_from_the_vacuum_eV": {"about": "A thin slab's edges differ from a thick crystal's, and may be those of either face. An empty level within 1.2 eV of the vacuum is left out.", "r²SCAN+rVV10": {"clean_slab_over_the_whole_zone": {"highest_filled": -7.73, "lowest_empty": -4.96}, "free_adsorbate": {"highest_filled": -8.66}, "clean_slab_on_the_mesh": {"highest_filled": -7.85, "lowest_empty": -4.96}, "with_the_adsorbate_on_the_mesh": {"highest_filled": -7.58, "lowest_empty": -4.69, "shares_of_those_on_the_adsorbate": [0.0, 0.0]}}, "HSE06": {"clean_slab_over_the_whole_zone": {"highest_filled": -8.46, "lowest_empty": -4.55}, "free_adsorbate": {"highest_filled": -9.25}, "clean_slab_on_the_mesh": {"highest_filled": -8.58, "lowest_empty": -4.55}, "with_the_adsorbate_on_the_mesh": {"highest_filled": -8.31, "lowest_empty": -4.28, "shares_of_those_on_the_adsorbate": [0.0, 0.0]}}}, "runs_below": "They are those on the slab with its adsorbate, and any that ran out of memory. The references' had like inputs, and are left out with their warnings. The first steps were stopped after six on purpose, which the DFT code can call a failure.", "run_times": ["search for poses with the learned potential PET-MAD-S 1.6.0 and D3 (149 atoms): 1,339 s on 16 vCPUs (Intel Xeon).", "r²SCAN+rVV10 first steps from several poses in the DFT code, 3 runs (149 atoms): 220 to 432 s each on 8 vCPUs (AMD EPYC).", "r²SCAN+rVV10 relaxation, 4 runs (149 atoms): 65 to 296 s each on 8 vCPUs (AMD EPYC).", "r²SCAN+rVV10 forces at displaced structures, for vibrations, in the DFT code (149 atoms): 1,309 s on 8 vCPUs (AMD EPYC).", "r²SCAN+rVV10 single point, 2 runs (149 atoms): 200 to 301 s each on 8 vCPUs (AMD EPYC).", "rev-vdW-DF2 and RPBE single points (149 atoms): 58 s on 8 vCPUs (Intel Xeon).", "HSE06 single point (149 atoms): 22 s on one H200.", "ωB97M-V single point (149 atoms): 29 s on one H200."]}